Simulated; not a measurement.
{"formula": "TiPd5Cu2", "space_group": "Pbam", "property": "relaxed structure and formation energy", "method": {"name": "r²SCAN", "program": "dft", "known_error": "On alloys and other crystals with few anions or none in our tests, it missed measured formation enthalpies by 0.05 eV per atom and volumes by 1.5% on average. Its competing phases and elements may have used any of our builds. Put on one zero, their energies agreed within 0.13 meV per atom in nine of ten, but about one magnetic run in fifty ended in another state."}, "notes": ["A learned potential took the relaxation's first steps, and DFT finished it. No distortion of lower symmetry was looked for, except any that an order of spins or orbitals brings, so the crystal may be unstable against one.", "The hull is built from a list of measured and predicted phases of these elements, in the same method. Most of those were relaxed by a learned potential and then loosely by DFT, which in a few left the potential's cell as it was.", "In our tests the cohesive energies of 22 transition metals missed by 0.4 eV per atom on average, and a compound carries its elements' errors in proportion.", "The states at the Fermi level are averaged over about 0.1 eV.", "A label such as Pd1 counts that element's sites, in the structure's order.", "The formation energy is relative to ω-Ti (lower in r²SCAN than its usual form), fcc Pd (ferromagnetic in r²SCAN, unlike the real metal; the moments lower that metal by about 10 meV per Pd atom) and fcc Cu.", "Our list of phases has no other structure of this formula, so none was compared."], "structure": {"cell": {"a": 5.395, "b": 10.651, "c": 3.932}, "sites": [["Ti", "2a", 0, 0, 0], ["Pd", "2c", 0, 0.5, 0], ["Pd", "4g", 0.0419, 0.2385, 0], ["Pd", "4h", 0.2208, 0.8846, 0.5], ["Cu", "4h", 0.2153, 0.6308, 0.5]], "relaxed_in": "r²SCAN", "before_relaxation": {"source": "a calculated one from the Alexandria database", "space_group": "Pbam", "cell": {"a": 5.441, "b": 10.778, "c": 3.986}, "sites": [["Ti", "2a", 0, 0, 0], ["Pd", "2c", 0, 0.5, 0], ["Pd", "4g", 0.0404, 0.2385, 0], ["Pd", "4h", 0.2205, 0.8849, 0.5], ["Cu", "4h", 0.2167, 0.631, 0.5]]}}, "values": {"formation_energy_eV_per_atom": -0.353, "energy_above_hull_meV_per_atom": 39, "cohesive_energy_eV_per_atom": 4.48, "band_gap_eV": 0.0, "states_at_fermi_level_per_eV_per_atom": 0.36, "unenhanced_sommerfeld_coefficient_mJ_per_K2_per_mol_of_atoms": 0.85, "density_g_per_cm3": 10.39, "volume_Å3_per_atom": 14.12, "magnetic_order": "none", "dimensions_of_bonding": 3, "is_polar": false, "nearest_neighbours_Å": {"Ti–Pd": 2.55, "Pd–Cu": 2.63}, "neighbours": {"Ti": "8 Pd (2 at 2.55, 4 at 2.61 and 2 at 2.70 Å) and 4 Cu at 2.86 Å [cuboctahedron]", "Pd1": "4 Cu at 2.68 Å, 2 Ti at 2.70 Å and 6 Pd (4 at 2.77 and 2 at 2.79 Å) [cuboctahedron]", "Pd2": "1 Ti at 2.55 Å, 4 Cu (2 at 2.63 and 2 at 2.78 Å) and 7 Pd at 2.71 to 2.82 Å [cuboctahedron]", "Pd3": "2 Ti at 2.61 Å, 4 Cu at 2.65 to 2.73 Å and 6 Pd (2 at 2.76, 2 at 2.77 and 2 at 2.82 Å) [cuboctahedron]", "Cu": "10 Pd at 2.63 to 2.78 Å and 2 Ti at 2.86 Å [cuboctahedron]"}, "shortest_distances_of_other_pairs_Å": {"Cu–Cu": 3.63, "Ti–Ti": 3.93}, "lowest_mixture_of_other_formulas": [{"formula": "TiPd6Cu5", "space_group": "Cmmm", "share_of_atoms": 0.6, "formation_energy_eV_per_atom": -0.299, "structure_is_from": "OQMD"}, {"formula": "TiPd5", "space_group": "Cmmm", "share_of_atoms": 0.3, "formation_energy_eV_per_atom": -0.491, "structure_is_by_analogy": true}, {"formula": "TiPd3", "space_group": "P6_3/mmc", "share_of_atoms": 0.1, "formation_energy_eV_per_atom": -0.658, "structure_is_from": "the Materials Project"}], "energy_above_that_mixture_meV_per_atom": 39}, "notes_on_the_results": {"notes": ["No lower state came from starting with parallel or opposed spins."]}, "run_times": {"relaxation_and_ground_state": ["The learned potential PET-MAD, first guess at the structure, which DFT may not use (16 atoms): 10 s on 4 vCPUs (AMD EPYC).", "r²SCAN single point, 5 runs (16 atoms): from 28 s (160 k-points, light settings) to 61 s (48 k-points, spin-polarised) on 4 vCPUs (Intel Xeon), summing to 3.1 min.", "r²SCAN single point, 9 runs: from 8 s (16 atoms, 420 k-points) to 73 s (32 atoms, 96 k-points, spin-polarised, light settings) on 16 vCPUs, summing to 4.4 min.", "r²SCAN relaxation, 2 runs (16 atoms): 9 s (180 k-points, 5 steps) and 29 s (420 k-points, 4 steps) on 16 vCPUs.", "r²SCAN single point with band energies (16 atoms, 192 k-points, bands at 193 k-points): 14 s on 16 vCPUs (AMD EPYC).", "Together these used 97 vCPU-minutes."]}}